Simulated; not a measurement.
{"title": "Selective deposition: binding and first reactions of SiMe₃(NMe₂) [(dimethylamino)trimethylsilane] on amorphous HfO₂ with 6.7 OH per nm²", "notation": "A star marks what is bound to the surface. Me is methyl and NMe₂ is dimethylamido.", "series": [{"series": "Selective deposition: SiMe₃(NMe₂) [(dimethylamino)trimethylsilane] on each surface", "what_changes": "the surface"}, {"series": "Selective deposition: each inhibitor on amorphous HfO₂ with 6.7 OH per nm²", "what_changes": "the inhibitor"}], "method": {"slab": "The slab was cut from a glass that the learned potential PET-MAD-S 1.6 quenched from the melt, and that r²SCAN+rVV10 relaxed to zero stress. Its lower part is held, and carries three split water molecules. That potential placed the water, and annealed the slab, and r²SCAN+rVV10 then chose among several forms. For this record DFT relaxed all but the 49 held atoms of the slab's 105 (Hf₂₈H₁₄O₆₃), in a periodic cell of 11.05 by 10.82 Å at 92° (1.19 nm²) that is 32.5 Å high.", "dft": "Plane-wave PAW DFT, with a cutoff of 540 eV (around which the plane waves fade out), the Γ point alone, Gaussian smearing of 0.01 eV and a dipole correction. Each gas is one molecule in a box, at the same cutoff. Structures were converged on r²SCAN+rVV10's own forces, to 0.03 eV/Å unless a doubt says otherwise, by our optimiser, in which a learned potential only chooses the next point. Each energy is then a single point with a search for lower electronic states, magnetic ones included. The values in HSE06-D3(BJ), optB88-vdW, rev-vdW-DF2 and ωB97M-V are such single points on r²SCAN+rVV10's structures, and not those methods' own minima or saddles.", "search_for_poses": "Poses of the whole molecule were proposed by the learned potential PET-MAD-S 1.6.0 and another learned potential, from 240 starts and by brief heating. DFT relaxed 6 of the lowest. The bound state is the lowest that stayed whole, of those and of the reactions' own starts, and a lower one may exist.", "search_for_reactions": "The sorts of reaction were chosen by rule, from the molecule's groups and the face's sites. Each was searched with the potential PET-MAD (PET-MAD-S 1.6, learned from r²SCAN without spin), with D3(BJ) added, from many docked starts at a few sites of each kind and from the lowest poses, by climbing from half-made bonds and by driving them. A second search with a learned potential proposed further paths. DFT followed the likeliest paths of the likeliest sorts, going by their tops and by how firmly their products are held. A product is its own path's, and a lower one may lie at another site. A saddle has a negative curvature in DFT, and was followed down on both sides. No barrier was searched for between the gas, the bound state and a path's own start. A lower path, or another reaction altogether, may exist.", "warnings": "The optimiser's points go through the program's interface for dynamics, which can warn of a trajectory's energy whenever the search jumps to an unrelated structure. A real change of electronic state at a given structure shows against its single point, and is then listed as a doubt.", "states": "All of these are r²SCAN+rVV10's, unless a key names another method. An atom's number is its place in the cell, and a bonded neighbour is any atom within about 1.3 times the sum of the covalent radii, which at a saddle can be a mere contact. Energies count from the surface before the step, with any arriving gas far away. An imaginary wavenumber is from DFT's curvature along a direction that the optimiser's model gave, so its size is a lower limit. A slab's gap and edges are those of the whole thin slab at its k-points, surface states and underside included, so they aren't the material's own. Where a molecule has no bound empty level, its LUMO is a state of its box. The dipole is the whole cell's, and is positive where its positive end is on top. Lists of vibrations hold the other atoms still, and so can give a smaller imaginary one. Positions are those of the molecule and the atoms that hold it, with the vacuum along +z."}, "known_errors": ["This method's transition states missed our check against measurements: r²SCAN+rVV10 put 18 of 19, mostly of small molecules on silicon and metals, lower against the gas than experiments do, and was off by 0.38 eV on average (76% of their mean size, or 3.7 decades in a rate at 250 °C), and rev-vdW-DF2 by 0.30 eV (59%). A second check judged r²SCAN+rVV10's mean errors by pass marks that we fixed beforehand. Its measurements are mostly of small molecules, and its desorptions mostly of weakly bound ones, near 200 K. The 55 free-energy barriers to desorption from metals were 22% off, mostly too high, which passes, but is no better than guessing one value for all (rev-vdW-DF2 was 30% off, mostly too low, and misses). Without Au and Ag r²SCAN+rVV10's error is 32%, which would miss. The 31 on bare oxides and graphite were 18% off, which passes (rev-vdW-DF2 was 29% off, and misses). The 20 prefactors of desorption were 1.5 decades off, mostly too high, which only just passes, but is no better than guessing one value for all. The 16 free-energy barriers to a first reaction on metals were 26% off, mostly too low, which misses (rev-vdW-DF2 was 26% off, mostly too low, and misses). The 14 free-energy barriers to a layer's decomposition on metals were 51% off, mostly too high, which misses, and is no better than guessing one value for all (rev-vdW-DF2 was 50% off, and misses). The worst was four times too high, in a perfect layer that left its fragments no free site, and 3 more layers gave no value. The 10 chances that a precursor reacts at a collision were 4.2 decades off, too high in 8, which misses, and is no better than guessing one value for all (rev-vdW-DF2 was 4.0 decades off, too high in 8, and misses). About half of those references are our estimates from the dose that saturates a face, whereas the calculation is for its best site. The 12 chances that H₂ or CH₄ reacts at a collision with a metal were 1.6 decades off, too high in 12, which passes (rev-vdW-DF2 was 1.0 decades off, too high in 10, and passes). The 43 full layers' densities were 27% off, which misses. On metals the outcome was right for 42 of 43 molecules that react on heating, and 18 of 27 that leave whole, which misses. Another 5 of its slowest cases hadn't ended. No rate was checked for a precursor of Mo, Ru or Hf, on a native oxide, or for any precursor on a layer.", "In r²SCAN+rVV10, 39 bound states moved by 0.02 eV on average (1% of the binding), and by 0.2 eV at most. The tops of 34 fastest reactions moved by 0.11 eV (11% of the barrier): four were lower by 0.1 to 0.5 eV, and three were higher, the worst by 0.8 and 1.2 eV. Once a slower reaction's top fell by 0.5 eV, which made it the fastest. Both searches share their potentials and their rules for sites, so they can miss the same path.", "Outside the rates, energies are electronic ones, extrapolated to no smearing, with no zero-point, thermal or entropy terms and no spin–orbit coupling. They hold for this slab and coverage, and the slab's size wasn't varied for this case.", "The face is one ideal slab, without steps, defects or impurities other than any that its description names, and it carries one such molecule in each cell.", "These are calculated steps on ideal slabs, and no forecast of whether or where a film grows, even where the methods agree. A rule that we built on such steps called 22 of 50 published cases of selective deposition rightly (44%), where always saying “no selectivity” gets 25."], "doubts": ["This is one patch of 1.2 nm² of one glass, whose sites differ from each other and from other patches'."], "binding": {"value": {"quantity": "adsorption energy, which is negative where it binds. With its sign turned it's the barrier to desorption, if none lies in the way of adsorption", "eV": {"r²SCAN+rVV10": -1.17, "HSE06-D3(BJ)": -1.27, "optB88-vdW": -1.18, "rev-vdW-DF2": -0.89, "ωB97M-V": -1.31}, "agreement": "The slab's 5 methods with dispersion agree on the sign, and span 0.42 eV, or 36% of r²SCAN+rVV10's value."}, "relaxed_poses_above_the_lowest_in_r²SCAN+rVV10_eV": "0.00, 0.00, 0.00, 0.05, 0.11, 0.19. These are the relaxations' own energies, before any search for a lower magnetic state.", "held_by": "1 bond between its N and the face's Hf", "shortest_distances_Å": {"its N to the face's Hf": 2.73}, "its_most_stretched_bond": "Si–N, by 4%", "states": {"the surface alone": {"bonded_neighbours_Å": {"Hf60": "O63 2.06, O50 2.10, O53 2.11, O41 2.12, O75 2.13, O76 2.14, O57 2.23", "Hf73": "O59 1.95, O63 2.05, O76 2.08, O77 2.09, O66 2.20, O67 2.23"}, "bader_charges_e": {"Hf60": 2.67, "Hf73": 2.67}, "gap_eV": {"r²SCAN+rVV10": 4.29, "HSE06-D3(BJ)": 5.31}, "band_edges_from_the_vacuum_eV": {"r²SCAN+rVV10": {"highest_filled": -5.69, "lowest_empty": -1.4}, "HSE06-D3(BJ)": {"highest_filled": -6.39, "lowest_empty": -1.07}}, "dipole_e_Å": 0.45}, "the free molecule": {"bonded_neighbours_Å": {"Si106": "N120 1.73, C107 1.87, C111 1.87, C115 1.88", "N120": "C119 1.45, C121 1.45, Si106 1.73", "H125": "C121 1.09"}, "bader_charges_e": {"Si106": 3.02, "N120": -1.51, "H125": -0.01}, "homo_lumo_gap_eV": {"r²SCAN+rVV10": 4.76, "HSE06-D3(BJ)": 5.12}}, "the bound molecule": {"bonded_neighbours_Å": {"Hf60": "O63 2.05, O41 2.10, O50 2.10, O53 2.12, O76 2.13, O75 2.13, O57 2.24", "Hf73": "O59 2.02, O63 2.06, O76 2.07, O77 2.11, O66 2.22, O67 2.28, N120 2.73", "Si106": "N120 1.81, C107 1.85, C111 1.86, C115 1.88", "N120": "C119 1.47, C121 1.47, Si106 1.81, Hf73 2.73", "H125": "C121 1.09"}, "bader_charges_e": {"Hf60": 2.67, "Hf73": 2.69, "Si106": 2.99, "N120": -1.46, "H125": 0.0, "sum over the atoms from the gas": 0.02}, "gap_eV": {"r²SCAN+rVV10": 4.33, "HSE06-D3(BJ)": 5.24}, "dipole_e_Å": 0.67}}, "vibrations": {"method": "r²SCAN+rVV10, harmonic, with imaginary wavenumbers written as negative", "moving_atoms": "C5H15NSi", "zero_point_energy_less_the_reactants_eV": 0.09, "wavenumbers_per_cm": [3127, 3115, 3114, 3105, 3103, 3097, 3091, 3081, 3065, 3048, 3022, 3016, 3005, 2966, 2945, 1516, 1502, 1486, 1480, 1461, 1456, 1452, 1449, 1442, 1434, 1430, 1425, 1282, 1274, 1269, 1266, 1185, 1150, 1127, 1061, 944, 879, 861, 845, 780, 763, 702, 689, 673, 667, 594, 440, 390, 355, 342, 327, 260, 256, 247, 214, 209, 204, 189, 167, 142, 114, 105, 92, 71, 61, 43]}, "positions_Å": "O41 9.96 0.16 12.25; O50 12.03 1.47 12.33; O53 10.96 3.16 14.17; O57 11.79 -0.93 13.72; O59 6.99 -0.35 13.57; Hf60 10.77 1.05 13.96; O63 8.85 1.71 14.26; O66 6.57 1.90 15.16; O67 8.24 -2.06 14.87; Hf73 7.95 0.16 15.27; O75 12.59 1.23 15.06; O76 9.96 -0.32 15.37; O77 6.38 -0.22 16.64; Si106 9.69 0.21 18.69; C107 8.83 -1.44 18.65; H108 8.89 -1.94 17.68; H109 9.29 -2.10 19.38; H110 7.77 -1.36 18.89; C111 11.50 0.05 18.29; H112 11.94 -0.68 18.98; H113 12.03 1.00 18.40; H114 11.64 -0.33 17.28; C115 9.56 0.91 20.43; H116 9.97 1.92 20.50; H117 10.14 0.27 21.10; H118 8.54 0.93 20.81; C119 7.75 2.03 18.18; N120 8.89 1.35 17.54; C121 9.84 2.40 17.14; H122 7.03 1.29 18.54; H123 7.27 2.68 17.46; H124 8.08 2.65 19.03; H125 10.71 1.96 16.65; H126 10.20 2.99 18.00; H127 9.34 3.09 16.45"}, "reactions": [{"sort": "exchange of its NMe₂ with the face's O–H", "equation": "O–H* + SiMe₃(NMe₂) → O–SiMe₃* + HNMe₂", "reacting_bonds": {"where_the_path's_search_began": "at an OH bonded to one Hf, with the proton of a neighbour, an OH bonded to two Hf", "bonds_to_form": ["H99–N120", "Si106–O103"], "bonds_to_break": ["O72–H99"], "bonds_free_to_break_or_stay": ["Si106–N120"]}, "outcome": "Two saddles were found on the path. DFT relaxed another start at this site to a minimum with the by-product still adsorbed, and that gives the products on the surface. No way to it was joined. The by-product was then taken away and the rest relaxed by DFT, with no saddle for its leaving searched for.", "values": [{"quantity": "barrier, from the bound molecule to the highest saddle", "eV": {"r²SCAN+rVV10": 0.76, "HSE06-D3(BJ)": 0.84, "optB88-vdW": 0.73, "rev-vdW-DF2": 0.59, "ωB97M-V": 0.98}, "agreement": "The slab's 5 methods with dispersion span 0.39 eV, or 51% of r²SCAN+rVV10's value."}, {"quantity": "energy of the highest saddle, from the reactants apart", "eV": {"r²SCAN+rVV10": -0.41, "HSE06-D3(BJ)": -0.43, "optB88-vdW": -0.45, "rev-vdW-DF2": -0.29, "ωB97M-V": -0.33}, "agreement": "The slab's 5 methods with dispersion agree on the sign, and span 0.16 eV, or 39% of r²SCAN+rVV10's value."}, {"quantity": "reaction energy with all the products on the surface, from the reactants apart", "eV": {"r²SCAN+rVV10": -1.91, "HSE06-D3(BJ)": -1.98, "optB88-vdW": -1.95, "rev-vdW-DF2": -1.69, "ωB97M-V": -1.89}, "agreement": "The slab's 5 methods with dispersion agree on the sign, and span 0.29 eV, or 15% of r²SCAN+rVV10's value."}, {"quantity": "reaction energy with the by-product in the gas, from the reactants apart", "eV": {"r²SCAN+rVV10": -0.96, "HSE06-D3(BJ)": -1.02, "optB88-vdW": -0.94, "rev-vdW-DF2": -0.85, "ωB97M-V": -0.95}, "agreement": "The slab's 5 methods with dispersion agree on the sign, and span 0.17 eV, or 18% of r²SCAN+rVV10's value."}, {"quantity": "desorption energy of the by-product, which includes the surface's relaxation afterwards, with no barrier searched for", "eV": {"r²SCAN+rVV10": 0.95, "HSE06-D3(BJ)": 0.97, "optB88-vdW": 1.01, "rev-vdW-DF2": 0.84, "ωB97M-V": 0.93}, "agreement": "The slab's 5 methods with dispersion agree on the sign, and span 0.17 eV, or 18% of r²SCAN+rVV10's value."}], "notes": ["Where two minima follow each other on the path, the saddle between them wasn't located. They can differ in conformation or in bonding."], "states": [{"state": "the path's start", "is": "a minimum", "energy_eV": -0.91, "lengths_Å": {"H99–N120": 1.81, "Si106–O103": 4.29, "O72–H99": 1.0, "Si106–N120": 1.77}, "bonded_neighbours_Å": {"O72": "H99 1.00, Hf74 2.12, Hf55 2.15", "H99": "O72 1.00", "O103": "H104 0.96, Hf55 2.00", "Si106": "N120 1.77, C107 1.86, C111 1.86, C115 1.87", "N120": "C121 1.46, C119 1.47, Si106 1.77"}, "bader_charges_e": {"O72": -1.35, "H99": 0.61, "O103": -1.25, "Si106": 3.0, "N120": -1.46, "sum over the atoms from the gas": 0.05}, "gap_eV": {"r²SCAN+rVV10": 4.35, "HSE06-D3(BJ)": 5.21}, "dipole_e_Å": 0.68, "other_bonds_since_the_reactants": "O51–Hf55 parted"}, {"state": "saddle 1", "is": "a saddle", "energy_eV": -0.74, "lengths_Å": {"H99–N120": 1.25, "Si106–O103": 4.09, "O72–H99": 1.29, "Si106–N120": 1.82}, "angles_deg": {"O72–H99–N120": 176, "Si106–N120–H99": 104, "N120–Si106–O103": 58}, "imaginary_wavenumber_per_cm": 717, "bonded_neighbours_Å": {"O72": "Hf74 2.07, Hf55 2.08", "H99": "N120 1.25", "O103": "H104 0.96, Hf55 2.01", "Si106": "N120 1.82, C107 1.85, C111 1.86, C115 1.87", "N120": "H99 1.25, C121 1.48, C119 1.48, Si106 1.82"}, "bader_charges_e": {"O72": -1.34, "H99": 0.56, "O103": -1.25, "Si106": 2.99, "N120": -1.42}, "gap_eV": {"r²SCAN+rVV10": 4.29, "HSE06-D3(BJ)": 4.95}, "dipole_e_Å": 1.0, "other_bonds_since_the_reactants": "O51–Hf55 parted"}, {"state": "intermediate 1", "is": "a minimum", "energy_eV": -0.78, "lengths_Å": {"H99–N120": 1.1, "Si106–O103": 4.08, "O72–H99": 1.57, "Si106–N120": 1.85}, "other_bonds_since_the_reactants": "O51–Hf55 parted"}, {"state": "intermediate 2", "is": "a minimum", "energy_eV": -0.65, "lengths_Å": {"H99–N120": 1.09, "Si106–O103": 2.82, "O72–H99": 1.53, "Si106–N120": 1.86}, "other_bonds_since_the_reactants": "O51–Hf55 parted"}, {"state": "saddle 2", "is": "a saddle", "energy_eV": -0.41, "lengths_Å": {"H99–N120": 1.04, "Si106–O103": 1.85, "O72–H99": 1.67, "Si106–N120": 2.06}, "angles_deg": {"O72–H99–N120": 175, "Si106–N120–H99": 102, "N120–Si106–O103": 78}, "imaginary_wavenumber_per_cm": 61, "bonded_neighbours_Å": {"O72": "Hf74 1.99, Hf55 2.01", "H99": "N120 1.04", "O103": "H104 1.00, Si106 1.85, Hf55 2.13", "Si106": "O103 1.85, C111 1.88, C107 1.92, C115 1.92, N120 2.06", "N120": "H99 1.04, C121 1.47, C119 1.47, Si106 2.06"}, "bader_charges_e": {"O72": -1.32, "H99": 0.49, "O103": -1.43, "Si106": 3.01, "N120": -1.24}, "gap_eV": {"r²SCAN+rVV10": 4.28, "HSE06-D3(BJ)": 5.17}, "dipole_e_Å": 0.54}, {"state": "the path's end", "is": "a minimum", "energy_eV": -1.16, "lengths_Å": {"H99–N120": 1.02, "Si106–O103": 1.68, "O72–H99": 2.53, "Si106–N120": 3.88}, "bonded_neighbours_Å": {"O72": "Hf55 1.97, Hf74 1.98", "H99": "N120 1.02", "O103": "H104 1.10, Si106 1.68, Hf55 2.16", "Si106": "O103 1.68, C111 1.85, C115 1.86, C107 1.87", "N120": "H99 1.02, C121 1.44, C119 1.45"}, "bader_charges_e": {"O72": -1.3, "H99": 0.38, "O103": -1.51, "Si106": 3.04, "N120": -1.06}, "gap_eV": {"r²SCAN+rVV10": 4.0, "HSE06-D3(BJ)": 4.87}, "dipole_e_Å": 0.72, "other_bonds_since_the_reactants": "Hf24–O51 formed, and O51–Hf55 parted"}, {"state": "the leaving gas", "is": "a molecule of C₂H₇N", "lengths_Å": {"H99–N120": 1.01}, "bonded_neighbours_Å": {"H99": "N120 1.01", "N120": "H99 1.01, C119 1.45, C121 1.45"}, "bader_charges_e": {"H99": 0.34, "N120": -1.03}, "homo_lumo_gap_eV": {"r²SCAN+rVV10": 5.15, "HSE06-D3(BJ)": 5.6}}, {"state": "the products together on the surface", "bonded_neighbours_Å": {"O72": "H104 1.01, Hf74 2.12, Hf55 2.15", "H99": "N120 1.02", "O103": "Si106 1.63, Hf55 2.00", "Si106": "O103 1.63, C115 1.87, C111 1.87, C107 1.87", "N120": "H99 1.02, C121 1.46, C119 1.46"}, "bader_charges_e": {"O72": -1.35, "H99": 0.4, "O103": -1.53, "Si106": 3.06, "N120": -1.06}, "gap_eV": {"r²SCAN+rVV10": 4.35, "HSE06-D3(BJ)": 5.41}, "dipole_e_Å": 0.49}, {"state": "the product without its by-product", "bonded_neighbours_Å": {"O72": "H104 0.96, Hf74 2.11, Hf55 2.20", "O103": "Si106 1.63, Hf55 2.00", "Si106": "O103 1.63, C115 1.87, C107 1.87, C111 1.88"}, "bader_charges_e": {"O72": -1.31, "O103": -1.54, "Si106": 3.06}, "gap_eV": {"r²SCAN+rVV10": 4.29, "HSE06-D3(BJ)": 5.31}, "dipole_e_Å": 0.47}], "vibrations_at_its_top": {"method": "r²SCAN+rVV10, harmonic, with imaginary wavenumbers written as negative", "moving_atoms": "C5H17NO2Si", "zero_point_energy_less_the_reactants_eV": 0.16, "wavenumbers_per_cm": [3135, 3121, 3111, 3102, 3097, 3092, 3086, 3079, 3079, 3064, 3020, 3010, 3009, 3008, 2996, 2988, 2962, 1546, 1506, 1504, 1491, 1479, 1471, 1464, 1461, 1458, 1450, 1447, 1442, 1422, 1404, 1315, 1276, 1265, 1252, 1241, 1145, 1137, 1082, 1040, 921, 877, 849, 838, 818, 779, 757, 690, 666, 630, 620, 605, 541, 508, 472, 459, 422, 387, 358, 289, 277, 265, 260, 231, 216, 201, 193, 180, 162, 124, 120, 116, 96, 79, 53, 37, 16, -75]}, "positions_Å": {"saddle 2": "Hf55 4.22 4.74 16.81; O72 4.99 2.97 17.37; Hf74 4.89 1.49 16.03; H99 6.03 3.47 18.57; O103 5.32 5.60 18.41; H104 5.89 6.35 18.06; Si106 5.59 5.29 20.22; C107 5.48 7.19 20.46; H108 6.47 7.65 20.34; H109 4.80 7.70 19.77; H110 5.17 7.43 21.48; C111 3.94 4.45 20.51; H112 3.12 5.14 20.27; H113 3.80 4.14 21.55; H114 3.81 3.57 19.87; C115 6.65 5.05 21.80; H116 6.67 4.04 22.19; H117 6.26 5.70 22.58; H118 7.69 5.36 21.65; C119 7.93 4.15 18.81; N120 6.64 3.73 19.38; C121 6.79 2.49 20.15; H122 7.79 5.04 18.19; H123 8.35 3.35 18.18; H124 8.64 4.38 19.61; H125 5.86 2.25 20.65; H126 7.58 2.59 20.89; H127 7.05 1.67 19.47", "the product without its by-product": "Hf55 4.20 4.67 16.81; O72 5.04 2.80 17.60; Hf74 4.93 1.33 16.09; O103 4.96 5.41 18.51; H104 5.52 2.90 18.42; Si106 5.25 5.57 20.10; C107 3.78 6.39 20.92; H108 3.61 7.39 20.52; H109 2.86 5.81 20.75; H110 3.92 6.49 22.00; C111 5.51 3.87 20.85; H112 4.66 3.22 20.65; H113 5.63 3.93 21.94; H114 6.41 3.39 20.46; C115 6.78 6.61 20.36; H116 7.64 6.17 19.86; H117 7.02 6.70 21.42; H118 6.65 7.62 19.97"}, "notes_on_the_results": {"doubts": ["By the surface after the step, O103–H104 parted too. The energies include that."]}}, {"sort": "scission of its Si–NMe₂ bond", "equation": "SiMe₃(NMe₂) → SiMe₃* + NMe₂*, with further changes of bonds", "reacting_bonds": {"where_the_path's_search_began": "with the molecule's Si brought to an OH bonded to two Hf, and its N to a Hf atom bonded to six O, across the bond between those", "bonds_to_form": ["Si106–O70", "N120–Hf71"], "bonds_to_break": ["Si106–N120"], "bonds_free_to_break_or_stay": ["O70–Hf71"]}, "outcome": "Two saddles were found on the path. The product has a lower form, which a learned potential found and DFT relaxed, and the way to it wasn't calculated. The reaction energy is that form's.", "values": [{"quantity": "barrier, from the bound molecule to the highest saddle", "eV": {"r²SCAN+rVV10": 1.43, "HSE06-D3(BJ)": 1.55, "optB88-vdW": 1.48, "rev-vdW-DF2": 1.45, "ωB97M-V": 1.47}, "agreement": "The slab's 5 methods with dispersion span 0.12 eV, or 8% of r²SCAN+rVV10's value."}, {"quantity": "energy of the highest saddle, from the reactants apart", "eV": {"r²SCAN+rVV10": 0.26, "HSE06-D3(BJ)": 0.28, "optB88-vdW": 0.3, "rev-vdW-DF2": 0.57, "ωB97M-V": 0.15}, "agreement": "The slab's 5 methods with dispersion agree on the sign, and span 0.42 eV, or 162% of r²SCAN+rVV10's value."}, {"quantity": "reaction energy with all the products on the surface, from the reactants apart", "eV": {"r²SCAN+rVV10": -1.41, "HSE06-D3(BJ)": -1.51, "optB88-vdW": -1.43, "rev-vdW-DF2": -1.12, "ωB97M-V": -1.46}, "agreement": "The slab's 5 methods with dispersion agree on the sign, and span 0.39 eV, or 28% of r²SCAN+rVV10's value."}], "notes": ["Where two minima follow each other on the path, the saddle between them wasn't located. They can differ in conformation or in bonding."], "states": [{"state": "saddle 1", "is": "a saddle", "energy_eV": 0.26, "lengths_Å": {"Si106–O70": 2.1, "N120–Hf71": 2.43, "Si106–N120": 1.93, "O70–Hf71": 2.23}, "angles_deg": {"N120–Si106–O70": 75, "Hf71–O70–Si106": 104, "Si106–N120–Hf71": 103, "O70–Hf71–N120": 64}, "imaginary_wavenumber_per_cm": 94, "bonded_neighbours_Å": {"O70": "H102 0.97, Si106 2.10, Hf71 2.23, Hf55 2.43", "Hf71": "O56 2.05, O80 2.08, O100 2.12, O61 2.16, O70 2.23, O67 2.24, N120 2.43", "Si106": "C107 1.88, C111 1.90, C115 1.94, N120 1.93, O70 2.10", "N120": "C121 1.47, C119 1.48, Si106 1.93, Hf71 2.43"}, "bader_charges_e": {"O70": -1.33, "Hf71": 2.72, "Si106": 2.97, "N120": -1.38, "sum over the atoms from the gas": 0.08}, "gap_eV": {"r²SCAN+rVV10": 4.28, "HSE06-D3(BJ)": 5.23}, "dipole_e_Å": 0.58, "other_bonds_since_the_reactants": "Hf55–O100 formed, and O51–Hf55 parted"}, {"state": "the settled product", "bonded_neighbours_Å": {"O70": "H102 1.00, Si106 1.68, Hf71 2.43", "Hf71": "O80 2.05, O56 2.07, O100 2.10, O61 2.17, O67 2.19, O70 2.43, N120 2.43", "Si106": "O70 1.68, C107 1.86, C115 1.86, C111 1.87", "N120": "H105 1.03, C119 1.47, C121 1.48, Hf71 2.43"}, "bader_charges_e": {"O70": -1.48, "Hf71": 2.72, "Si106": 3.04, "N120": -1.12}, "gap_eV": {"r²SCAN+rVV10": 4.26, "HSE06-D3(BJ)": 5.07}, "dipole_e_Å": 0.81}], "notes_on_the_results": {"doubts": ["By the path's end, H105–N120 formed, and O77–H105 parted too. The energies include that."]}}], "rates": {"about": "Rates are by transition-state theory, from each named method's energies on r²SCAN+rVV10's structures, with a value for each temperature. The spread is the range of the methods' logarithms. rev-vdW-DF2 and optB88-vdW are close kin, so their agreement shows little. Gases are ideal, with their translation, rigid rotation, symmetry number and spin. Calculated vibrations are r²SCAN+rVV10's harmonic ones, of the whole molecule and of the surface's light atoms that it engages. A small imaginary one counts as real, and any under 50 cm⁻¹ is raised to that. Estimated vibrations come from a rule of ours, which turns a gas's rigid motions into soft vibrations and is fitted to calculated ones, so their prefactors are only typical ones. On 919 calculated states, most of them outside that fit, it misses the free energy's thermal part by 12% on average (about 13-fold in a rate at 280 °C), and by far more with bulky ligands, so it's shifted to match a like calculated state where there is one. Every site is taken to cover 0.2 nm², to match the calculated one, to ignore its neighbours and to trap each molecule that strikes it while it's empty. Desorption follows from that by detailed balance. “At once” marks a constant over kT/h, about 10¹³ s⁻¹, where this theory fails and no spread is given. A reaction's rate is how fast an unreacted site is converted for good, if that were its only reaction. A product can fall back until its by-product leaves, or until a further step uses it up, which is assumed to take a second. Only the time that a site spends unreacted is counted, so a rate can exceed that step's. The rate includes the wait for a molecule, so it can't exceed the collisions, and methods that all reach that limit may still differ on the barrier. Tunnelling, other conformers and a weakly bound molecule's free gliding are left out, so the spread isn't the whole error. These are single steps on an ideal face, and not rates of growth.", "celsius": [150, 250, 350, 450], "gas_pressure_Pa": 10, "log10_collisions_with_a_site_per_second": [4.4, 4.3, 4.3, 4.3], "the_whole_molecule": {"vibrations": "calculated", "entropy_of_adsorption_J_per_mol_K_at_250_C_and_1_bar": -215, "desorption": {"log10_prefactor_per_second_at_250_C": 19.3, "arrhenius_activation_energy_eV_at_250_C": {"r²SCAN+rVV10": 1.04, "rev-vdW-DF2": 0.75, "optB88-vdW": 1.05, "HSE06-D3(BJ)": 1.14, "ωB97M-V": 1.18}, "log10_rate_constant_per_second": {"r²SCAN+rVV10": [6.9, 9.3, 10.9, 12.1], "rev-vdW-DF2": [10.4, 12.1, "at once", "at once"], "optB88-vdW": [6.9, 9.3, 10.9, 12.0], "HSE06-D3(BJ)": [5.8, 8.4, 10.1, 11.4], "ωB97M-V": [5.3, 8.0, 9.8, 11.1], "spread": [5.1, 4.1, null, null]}}, "log10_share_of_sites_taken_if_it_did_not_react": {"r²SCAN+rVV10": [-2.6, -5.0, -6.6, -7.8], "rev-vdW-DF2": [-6.0, -7.8, -9.0, -9.8], "optB88-vdW": [-2.5, -4.9, -6.6, -7.7], "HSE06-D3(BJ)": [-1.4, -4.1, -5.8, -7.1], "ωB97M-V": [-1.0, -3.7, -5.5, -6.8], "spread": [5.0, 4.1, 3.5, 3.0]}}, "reactions": [{"equation": "O–H* + SiMe₃(NMe₂) → O–SiMe₃* + HNMe₂", "vibrations": "calculated", "over_its_transition_state_from_the_bound_molecule": {"log10_prefactor_per_second_at_250_C": 11.8, "arrhenius_activation_energy_eV_at_250_C": {"r²SCAN+rVV10": 0.78, "rev-vdW-DF2": 0.61, "optB88-vdW": 0.74, "HSE06-D3(BJ)": 0.86, "ωB97M-V": 1.0}, "log10_rate_constant_per_second": {"r²SCAN+rVV10": [2.6, 4.4, 5.5, 6.4], "rev-vdW-DF2": [4.6, 6.0, 6.9, 7.6], "optB88-vdW": [3.0, 4.7, 5.8, 6.6], "HSE06-D3(BJ)": [1.6, 3.6, 4.9, 5.8], "ωB97M-V": [-0.1, 2.2, 3.8, 4.8], "spread": [4.7, 3.8, 3.1, 2.8]}}, "log10_reverse_rate_constant_per_second": {"r²SCAN+rVV10": [-7.1, -3.6, -1.3, 0.4], "rev-vdW-DF2": [-5.9, -2.7, -0.5, 1.1], "optB88-vdW": [-7.0, -3.6, -1.2, 0.4], "HSE06-D3(BJ)": [-7.8, -4.2, -1.7, 0.0], "ωB97M-V": [-7.7, -4.2, -1.7, 0.0], "spread": [1.9, 1.5, 1.2, 1.1]}, "desorption_of_its_by_product": {"log10_prefactor_per_second_at_250_C": 17.2, "arrhenius_activation_energy_eV_at_250_C": {"r²SCAN+rVV10": 0.85, "rev-vdW-DF2": 0.74, "optB88-vdW": 0.91, "HSE06-D3(BJ)": 0.87, "ωB97M-V": 0.83}, "log10_rate_constant_per_second": {"r²SCAN+rVV10": [7.1, 9.1, 10.4, 11.3], "rev-vdW-DF2": [8.4, 10.1, 11.2, 12.0], "optB88-vdW": [6.4, 8.5, 9.9, 10.9], "HSE06-D3(BJ)": [6.9, 8.9, 10.2, 11.2], "ωB97M-V": [7.3, 9.2, 10.5, 11.4], "spread": [2.0, 1.6, 1.3, 1.1]}}, "log10_chance_that_a_colliding_molecule_reacts_before_it_leaves": {"r²SCAN+rVV10": [-4.4, -5.0, -5.4, -5.7], "rev-vdW-DF2": [-5.8, -6.1, -6.3, -6.5], "optB88-vdW": [-3.9, -4.6, -5.0, -5.4], "HSE06-D3(BJ)": [-4.2, -4.8, -5.3, -5.6], "ωB97M-V": [-5.4, -5.8, -6.0, -6.2], "spread": [1.9, 1.5, 1.3, 1.1]}, "log10_rate_per_site_per_second_if_it_were_the_only_reaction": {"r²SCAN+rVV10": [0.0, -0.6, -1.1, -1.4], "rev-vdW-DF2": [-1.4, -1.8, -2.0, -2.2], "optB88-vdW": [0.5, -0.3, -0.8, -1.1], "HSE06-D3(BJ)": [0.2, -0.5, -1.0, -1.3], "ωB97M-V": [-1.0, -1.4, -1.8, -2.0], "spread": [1.9, 1.5, 1.2, 1.1]}}, {"equation": "SiMe₃(NMe₂) → SiMe₃* + NMe₂*, with further changes of bonds", "note": "By r²SCAN+rVV10 at 450 °C its product mostly falls back, so its rate rests on the assumed further step, and would be higher if that is quicker.", "vibrations": "calculated and estimated", "over_its_transition_state_from_the_bound_molecule": {"log10_prefactor_per_second_at_250_C": 11.8, "log10_rate_constant_per_second": {"r²SCAN+rVV10": [-5.4, -2.1, 0.1, 1.7], "rev-vdW-DF2": [-5.7, -2.3, -0.1, 1.6], "optB88-vdW": [-6.0, -2.6, -0.3, 1.4], "HSE06-D3(BJ)": [-6.8, -3.3, -0.8, 0.9], "ωB97M-V": [-5.9, -2.5, -0.2, 1.5], "spread": [1.4, 1.2, 0.9, 0.8]}}, "log10_rate_per_site_per_second_if_it_were_the_only_reaction": {"r²SCAN+rVV10": [-8.0, -7.1, -6.6, -7.2], "rev-vdW-DF2": [-11.7, -10.1, -9.1, -9.3], "optB88-vdW": [-8.5, -7.5, -6.9, -7.2], "HSE06-D3(BJ)": [-8.3, -7.3, -6.7, -6.7], "ωB97M-V": [-6.8, -6.1, -5.8, -6.9], "spread": [4.9, 4.0, 3.3, 2.6]}}]}, "run_times": ["placing of the adsorbate's starts, by geometry alone: 3 s on 4 vCPUs (AMD EPYC).", "relaxations with a learned potential, and not DFT, 2 runs (127 atoms): 3 to 52 s each on one shared H100.", "anneals by molecular dynamics, and relaxations with a learned potential, and not DFT, 3 runs (117 to 127 atoms): 34 to 78 s each on one shared H100.", "search for poses with the learned potential PET-MAD-S 1.6.0 and D3 (127 atoms): 1,027 s on 16 vCPUs (Intel Xeon).", "r²SCAN+rVV10 relaxation, with the learned potential PET-MAD choosing the steps, 15 runs (105 to 127 atoms): 46 to 176 s each on 16 vCPUs (AMD EPYC).", "r²SCAN+rVV10 single point, with a search for lower electronic states, 22 runs (105 to 127 atoms): 84 to 388 s each on 16 vCPUs (AMD EPYC, Intel Xeon).", "r²SCAN+rVV10 relaxation of a molecule in the DFT code, with the learned potential PET-MAD choosing the steps, 2 runs (10 to 22 atoms): 32 to 37 s each on 8 vCPUs (AMD EPYC).", "r²SCAN+rVV10 single point of a molecule in the DFT code, with a search for lower electronic states, 2 runs (10 to 22 atoms): 21 to 38 s each on 8 vCPUs (AMD EPYC).", "search for the step's paths with the learned potential PET-MAD and D3(BJ), 2 runs (127 atoms): 5,000 to 5,846 s each on 16 vCPUs (AMD EPYC).", "first guesses at the step's saddles with the learned potential PET-MAD and D3(BJ), 2 runs (127 atoms): 643 to 667 s each on 16 vCPUs (AMD EPYC).", "searches for saddles and their ends with a learned potential, and not DFT, 6 runs (127 atoms): 22 to 311 s each on one shared H100.", "turning groups about their bonds, with no energies, 2 runs: 2 s each on 4 vCPUs (AMD EPYC).", "checks of the proposed structures with the learned potential PET-MAD and D3(BJ), 2 runs (127 atoms): 184 to 393 s each on 8 vCPUs (AMD EPYC).", "r²SCAN+rVV10 search for saddles and their ends in the DFT code, with the learned potential PET-MAD choosing the steps, 2 runs (127 atoms): 1,534 to 1,755 s each on 16 vCPUs (AMD EPYC).", "rev-vdW-DF2 single point of a molecule in the DFT code, with a search for lower electronic states, 2 runs (10 to 22 atoms): 15 to 22 s each on 8 vCPUs (AMD EPYC).", "optB88-vdW single point of a molecule in the DFT code, with a search for lower electronic states, 2 runs (10 to 22 atoms): 16 to 22 s each on 8 vCPUs (AMD EPYC).", "HSE06-D3(BJ) single point of a molecule in the DFT code, with a search for lower electronic states (22 atoms): 11 s on one H200.", "ωB97M-V single point of a molecule in the DFT code, with a search for lower electronic states (22 atoms): 17 s on one H200.", "HSE06-D3(BJ) single point of a molecule in the DFT code, with a search for lower electronic states (10 atoms): 25 s on 8 vCPUs (AMD EPYC).", "ωB97M-V single point of a molecule in the DFT code, with a search for lower electronic states (10 atoms): 45 s on 8 vCPUs (AMD EPYC).", "rev-vdW-DF2 single point, with a search for lower electronic states, 5 runs (105 to 127 atoms): 45 to 135 s each on 16 vCPUs (AMD EPYC, Intel Xeon).", "optB88-vdW single point, with a search for lower electronic states, 5 runs (105 to 127 atoms): 53 to 141 s each on 16 vCPUs (AMD EPYC).", "HSE06-D3(BJ) single point, with a search for lower electronic states, 3 runs (105 to 127 atoms): 20 to 22 s each on one H200.", "ωB97M-V single point, with a search for lower electronic states, 3 runs (105 to 127 atoms): 43 to 47 s each on one H200.", "rev-vdW-DF2 single points on 5 structures in the DFT code, with a search for lower electronic states (127 atoms): 279 s on 16 vCPUs (AMD EPYC).", "optB88-vdW single points on 5 structures in the DFT code, with a search for lower electronic states (127 atoms): 459 s on 16 vCPUs (Intel Xeon).", "HSE06-D3(BJ) single points on 5 structures in the DFT code, with a search for lower electronic states (127 atoms): 98 s on one H200.", "ωB97M-V single points on 5 structures in the DFT code, with a search for lower electronic states (127 atoms): 234 s on one H200.", "rev-vdW-DF2 single points on 4 structures in the DFT code, with a search for lower electronic states (127 atoms): 232 s on 16 vCPUs (AMD EPYC).", "optB88-vdW single points on 4 structures in the DFT code, with a search for lower electronic states (127 atoms): 303 s on 16 vCPUs (AMD EPYC).", "HSE06-D3(BJ) single points on 4 structures in the DFT code, with a search for lower electronic states (127 atoms): 89 s on one H200.", "ωB97M-V single points on 4 structures in the DFT code, with a search for lower electronic states (127 atoms): 190 s on one H200.", "r²SCAN+rVV10 force constants by finite differences in the DFT code, 14 runs (105 to 127 atoms): 275 to 1,818 s each on 16 vCPUs (AMD EPYC, Intel Xeon).", "r²SCAN+rVV10 force constants by finite differences in the DFT code, 2 runs (10 to 22 atoms): 297 to 930 s each on 8 vCPUs (AMD EPYC).", "HSE06-D3(BJ) single point, with a search for lower electronic states, 2 runs (117 to 127 atoms): 475 to 1,534 s each on 16 vCPUs (AMD EPYC, Intel Xeon).", "ωB97M-V single point, with a search for lower electronic states, 2 runs (117 to 127 atoms): 2,194 to 3,542 s each on 16 vCPUs (AMD EPYC, Intel Xeon)."]}